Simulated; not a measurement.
{"formula": "Na2Se3", "space_group": "Pnma", "property": "point defect", "of": {"defect": "Br on Se's site", "site": ["Se", "4c", 0.0204, 0.25, 0.647]}, "method": {"name": "r²SCAN supercell at one k-point, searched from several starting structures in PBEsol, corrected for its size, and set against HSE06's band edges", "program": "VASP 6.6.1, with our DFT code for the band edges and the permittivity, and pydefect 0.10.1 for the correction"}, "notes": ["Br₂ is taken as no richer than at 1000 K and 1 bar, and all else is at 0 K.", "Only the nearest neighbours are listed, so longer bonds may be left out."], "caution": "The crystal's structure or ground state is in some doubt; see the notes after the results.", "structure": {"cell": {"a": 14.012, "b": 8.409, "c": 4.204}, "sites": [["Na", "8d", 0.1216, 0.0265, 0.2003], ["Se", "4c", 0.0204, 0.25, 0.647], ["Se", "4c", 0.2455, 0.25, 0.843], ["Se", "4c", 0.3813, 0.25, 0.197]], "relaxed_in": "r²SCAN", "starting_structure": "a guess, made by putting other elements into another crystal's structure, and relaxing or resizing it with learned potentials"}, "values": {"host_band_gap_eV": 1.4, "stable_charges": [1, -1], "further_charges_may_be_stable": true, "transition_levels": [{"charges": "+1/-1", "above_valence_band_eV": 0.45, "below_conduction_band_eV": 0.95}], "formation_energy_with_fermi_level_at_valence_band_top_eV": {"+1": 0.7, "0": 1.18, "-1": 1.59}, "formation_energy_with_fermi_level_in_mid_gap_eV": 0.9, "growth_for_these_energies": {"favours_the_defect": "most", "chemical_potentials_from_elements_at_0_K_eV": {"Br": -1.67, "Se": -0.05}, "in_equilibrium_with": ["solid NaSe₂ from the Materials Project", "solid NaBr from the Materials Project"]}}, "ground_state": {"method": "r²SCAN", "program": "our DFT code", "energy_above_hull_meV_per_atom": 0, "magnetic_order": "none"}, "notes_on_the_results": {"notes": ["Charges from +1 to −1 were calculated, in a supercell of 80 atoms whose images lie 11.9 Å apart. There, at one mean-value k-point, away from Γ, VASP relaxed 13 defect structures with PBEsol, and then, with r²SCAN, the best at each charge that the defect held. A relaxation stops, often at its first step in the second functional, once it is predicted to gain under 4 meV more in the first or 8 meV in the second, and that gain is counted. One that runs out of steps may have up to 50 meV left. The size correction (after Kumagai and Oba) uses a static permittivity of 6.0 to 18.8 by axis. Of three sites it is on the one that is lowest at a charge of +1, by 0.02 and 0.79 eV in PBEsol. Its other charges were started only there, and on another site its levels may differ.", "Aligned by the mean electrostatic potential, HSE06's valence-band top lies 0.36 eV below r²SCAN's, and its conduction-band bottom 0.24 eV above r²SCAN's, whose gap is 0.79 eV with the supercell's settings. Unless it is said below, a deep level stays put while those edges move, so its depth changes by that edge's shift.", "The level (+1/−1) takes more than one electron at once, but there the charge 0 lies 0.03 eV higher, so near that a negative U isn't shown.", "At a charge of +1, it has 6 Na at 3.00 to 3.38 Å and 3 Se at 3.08 to 3.56 Å, where Se had 3 Se at 2.43 to 3.38 Å and 6 Na at 3.01 to 3.31 Å, and one Se atom has moved 0.8 Å away from the defect's site. At a charge of −1, it has 6 Na at 2.96 to 3.30 Å and 2 Se at 3.23 to 3.43 Å, where Se had 3 Se at 2.43 to 3.38 Å and 6 Na at 3.01 to 3.31 Å (of which 1 Se is now 3.73 Å away), and one Se atom has moved 1.4 Å away from the defect's site.", "At a charge of +1 the defect can capture an electron from the conduction-band bottom, which frees 0.91 eV. Its luminescence isn't settled, since with the atoms held the charge of 0 didn't stay on the defect, so these numbers are only for information. The atoms then move, by 8.6 amu^½ Å in mass-weighted distance, and give 0.68 eV to phonons, so the emission peaks at 0.24 eV. Of that relaxation, 0.09 eV is the correction for the cell's size, mostly for the ions' polarisation beyond it. The motion and its forces are only those within the cell. By the forces that set off that motion, the phonons' mean energy is 11 meV, and so the Huang–Rhys factor is 62. That makes the band 0.20 eV wide at half its height in the cold, and 0.44 eV at 300 K. The two states' parabolas cross 0.02 eV up, which is the classical barrier to capture without light. Any error in HSE06's gap passes into these energies. This capture is at the level (+1/0), 0.48 eV above the valence-band top and 0.91 eV below the conduction-band bottom. That isn't among the levels above, since the state at a charge of 0 misses being stable by 0.03 eV where it comes nearest. In that state, with one unpaired electron and 50% of the atoms' spin on one Se, it has 6 Na at 2.96 to 3.17 Å and 3 Se at 3.20 to 3.41 Å, where Se had 3 Se at 2.43 to 3.38 Å and 6 Na at 3.01 to 3.31 Å, and one Se atom has moved 0.8 Å away from the defect's site.", "The remaining notes are on the crystal's structure and ground state.", "Learned potentials relaxed some other structures of this formula and put them higher, and DFT didn't calculate them, so one may still be lower.", "At its size, the gap in r²SCAN is typically 20 to 40% too narrow, by our tests, and can be under half the real one."], "on_the_method": {"known_error": "Twenty donors' levels were 0.15 eV from measured ones on average, but the seven deeper than 0.1 eV were 0.4 off and the worst 1.4; formation energies were 0.5 eV off for Schottky and Frenkel pairs, nearly all in halides, and a like calculation of neutral oxygen vacancies was 0.8 eV off."}}, "run_times": {"this_property": ["Our DFT code, r²SCAN single point (20 atoms, 30 k-points): 29 s on 4 vCPUs (Intel Xeon).", "Our DFT code, HSE06 single point with band energies (20 atoms, 32 k-points, bands at 2 k-points): 2.7 min on 32 vCPUs (Intel Xeon).", "Our DFT code, r²SCAN single point with band energies (20 atoms, 42 k-points, bands at 4 k-points): 45 s on 4 vCPUs (Intel Xeon).", "Our DFT code, r²SCAN DFPT Γ-point phonons, permittivity and Born charges with their ground state (20 atoms, 48 k-points, further k-points of its own for the field's response): 3.3 min on 16 vCPUs (Intel Xeon).", "Our DFT code, r²SCAN DFPT Γ-point phonons with their ground state (20 atoms, 180 k-points): 4.6 min on 16 vCPUs (Intel Xeon).", "pydefect, finite-size charge corrections, 29 runs: 2 to 7 s each on 4 vCPUs (AMD EPYC), summing to 1.9 min.", "Its runs, timed or not, include those on the perfect crystal, and any on an element, but not those behind its hull of competing phases."]}}